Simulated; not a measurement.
{"formula": "Sr2MgCu3Ge4", "space_group": "P-4m2", "property": "Bader charges", "method": {"name": "r²SCAN, with Bader's analysis of the density", "program": "our DFT code", "known_error": "In our tests on over 100 crystals, our DFT code's and VASP's mean charges of an element differed by 0.01 e in the median, and by about 0.3 e at most, in perchlorates, where our DFT code's match a calculation with all the electrons."}, "notes": ["Sites are numbered by element in the order of the structure's list, and are given only where an element's atoms differ by 0.05 e or more.", "A Bader charge is not an oxidation state: in a salt it's usually smaller, and in an alloy it also counts how the atoms share the space.", "Our own script averages the atoms' charges, and gives any maximum of the density on a bond between two like atoms of a non-metal or metalloid to those atoms.", "Electrons between the atoms, as in an electride, count as an atom's unless the density has a maximum there."], "structure": {"cell": {"a": 4.28, "c": 10.641}, "sites": [["Sr", "2g", 0, 0.5, 0.2584], ["Mg", "1a", 0, 0, 0], ["Cu", "1b", 0.5, 0.5, 0], ["Cu", "2g", 0, 0.5, 0.6239], ["Ge", "1c", 0.5, 0.5, 0.5], ["Ge", "1d", 0, 0, 0.5], ["Ge", "2g", 0, 0.5, 0.8556]], "relaxed_in": "r²SCAN", "starting_structure": "a calculated one from the Alexandria database"}, "values": {"mean_charges_e": {"Sr": 1.37, "Mg": 1.54, "Cu": -0.31, "Ge": -0.84}, "charges_of_unlike_sites_e": {"Ge1": -0.32, "Ge2": -0.32, "Ge3": -1.35}, "mean_basin_volumes_Å3": {"Sr": 18.3, "Mg": 6.5, "Cu": 17.2, "Ge": 25.0}}, "ground_state": {"method": "r²SCAN", "program": "our DFT code", "energy_above_hull_meV_per_atom": 60, "magnetic_order": "none"}, "run_times": {"this_property": ["Our DFT code, r²SCAN single point with Bader charges (10 atoms, 432 k-points): 44 s on 4 vCPUs (AMD EPYC)."]}}